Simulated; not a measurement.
{"formula": "MnWO4", "space_group": "P2/c", "property": "relaxed structure and ground state", "method": {"name": "r²SCAN+U (U = 1.7 eV on Mn and 3 eV on W)", "program": "dft", "spin_orbit_shift_from": {"band gap": "r²SCAN+U+SOC"}, "in_general": "The crystal is relaxed with density functional theory in a plane-wave PAW code, using r²SCAN+U, with spin. That is r²SCAN, a meta-GGA functional, with Dudarev's U of 1.4 eV on Ti, 1 eV on V, 1 eV on Cr, 1.7 eV on Mn, 2.5 eV on Fe, 2.3 eV on Co, 2.4 eV on Ni, 2.7 eV on Mo and 3 eV on W. DFT starts from a learned potential's guess (PET-MAD or PET-OMat) where that lies near the starting structure, and from the starting structure too where the guess goes far. A few collinear magnetic orders are tried wherever a moment survives, and the relaxation keeps the starting symmetry unless such an order, or an order of the orbitals, lowers it. All this is at 0 K, for perfectly ordered crystals, without zero-point energy, spin–orbit coupling or long-range dispersion forces. Each U acts on the metal's d orbitals, made orthogonal to its neighbours' orbitals. Shinagawa et al. fitted the values to oxides' enthalpies and cathodes' voltages (2026, arXiv:2611.35542), and we refitted V's and Fe's to measured enthalpies, since theirs act on other orbitals and are too strong on these. With a U the d electrons can settle in several states. So where a magnetic ion's electrons have a choice of orbitals, or a magnet has little or no gap, the DFT code searches for the lowest state within the cell. Where its orbitals have less symmetry than the crystal, the atoms are free to follow. Bonding puts some charge into orbitals that are formally empty, most often under 0.4 of an electron for each orbital and spin, but up to about 0.75 in those that point at the anions around trivalent or tetravalent Mn or Ni. So a d shell's printed occupations add up to more than its ion's count, by about 0.3 for a divalent ion in an oxide, 1 for a trivalent one, 2 for a tetravalent one, and 2 to 4.5 where it is formally empty.", "caveats": ["The formation energy isn't corrected for the coupling, since this method fits the reference for elemental W to measurements.", "The reference energies of O₂, F₂, Cl₂ and each metal with a U, and most values of U, were fitted to measured formation enthalpies, which may have included this crystal's."]}, "notes": ["The formation energy isn't corrected for the coupling, since this method fits the reference for elemental W to measurements."], "values": {"volume_Å3_per_atom": 11.6, "density_g_per_cm3": 7.23, "formation_energy_eV_per_atom": -2.255, "band_gap_eV": 2.58, "least_direct_gap_eV": 2.68, "band_gap_with_spin_orbit_eV": 2.55, "magnetic_order": "antiferromagnetic", "net_spin_moment_μB_per_formula_unit": 0.0, "largest_atomic_spin_moment_μB": 4.18}, "structure": {"cell": {"a": 4.824, "b": 5.771, "c": 5, "beta": 91.1}, "sites": [["Mn", "2e", 0, 0.1816, 0.25], ["W", "2f", 0.5, 0.6799, 0.25], ["O", "4g", 0.2483, 0.1263, 0.6048], ["O", "4g", 0.2898, 0.3969, 0.0578]], "relaxed_in": "r²SCAN+U (U = 1.7 eV on Mn and 3 eV on W)", "starting_structure": "a measured one from the Crystallography Open Database", "before_relaxation": {"space_group": "P2/c", "cell": {"a": 4.828, "b": 5.761, "c": 4.997, "beta": 91.14}, "sites": [["Mn", "2e", 0, 0.1849, 0.25], ["W", "2f", 0.5, 0.68, 0.25], ["O", "4g", 0.25, 0.125, 0.608], ["O", "4g", 0.289, 0.398, 0.059]]}}, "measured": ["Measured at an unlisted temperature: a = 4.828 Å, b = 5.761 Å, c = 4.997 Å and β = 91.14° (Zeitschrift für Kristallographie 207, 193, 1993; COD 9013908). The relaxed volume is 0.1% larger. In the measured cell, the relaxed fractional coordinates put every atom within 0.02 Å of its measured place."], "notes_on_the_results": {"notes": ["Relaxed MnWO₄: space group P2/c, 12 atoms in the primitive cell, 11.60 Å³ per atom, 7.23 g/cm³", "Neighbours: Mn has 6 O (2 at 2.11, 2 at 2.15 and 2 at 2.27 Å) [MnO₆ octahedron, angles 77 to 108°]. W has 6 O (2 at 1.79, 2 at 1.91 and 2 at 2.14 Å) [WO₆ octahedron, uneven bonds, angles 73 to 103°]. O1 has 1 W at 1.79 Å and 2 Mn at 2.15 and 2.27 Å. O2 has 2 W at 1.91 and 2.14 Å and 1 Mn at 2.11 Å. The shortest W–W distance is 3.25 Å, Mn–Mn 3.26 Å and Mn–W 3.53 Å.", "Formation energy: −2.255 eV per atom, from Mn's fitted energy, W's fitted energy and O₂'s fitted energy.", "Magnetism: antiferromagnetic, with no net moment. Spins are parallel out to 4.44 Å, and opposed in all of the Mn–Mn pairs at 4.82 Å and in none at 5.00 Å. The spins form alternating (100) layers, 4.8 Å apart. The moments within atomic spheres, whose radii are about 0.4 of each atom's shortest bond and so grow with it, are Mn ±4.18 μB.", "This is the lowest state found from 12 collinear starts. On the structure relaxed from parallel spins, rougher runs with fewer k-points give the states these energies in meV per Mn, by the share of Mn–Mn pairs that are opposed: this order (none at 3.26 Å, none at 4.44 Å, all at 4.82 Å and half at 5.78 Å), −5.9; half at 3.26 Å, half at 4.44 Å, all at 4.82 Å and 1/4 at 5.78 Å, −4.7; half at 3.26 Å, half at 4.44 Å, none at 4.82 Å and 3/4 at 5.78 Å, −4.2; half at 3.26 Å, half at 4.44 Å, all at 4.82 Å and 3/4 at 5.78 Å, −4.1; all at 3.26 Å, all at 4.44 Å, none at 4.82 Å and half at 5.78 Å, −4.1; parallel, 0. With the full k-points, and relaxed only where that promised a gain, this state lies 5.8 meV per Mn below parallel spins. Relaxing this order promised next to no gain, so its structure is the one to which the parallel start relaxed. The list leaves out further states, from −3.9 up.", "Occupations of the d shells' natural orbitals, out of 1 for each spin, with U = 1.7 eV on Mn and 3 eV on W: Mn, majority 1.00 × 2, 0.99, 0.98, 0.97 and minority 0.09, 0.08, 0.03 × 2, 0.02; W, 0.39 × 2, 0.35, 0.34, 0.32 in both spins.", "Band gap (r²SCAN+U): 2.58 eV, indirect. The least direct gap is 2.68 eV. That is in the zone of the magnetic cell, which is twice as large as the crystal's primitive cell and folds its bands.", "Band gap in r²SCAN+U, with spin–orbit coupling: 2.55 eV, against 2.58 eV without it.", "Spin moments in μB with the coupling (and without it, on the same k-mesh), given without their signs, and started from the ground state's own along c: Mn 4.18 (4.18). Orbital moments aren't counted."]}, "run_times": {"this_calculation": ["r²SCAN+U single point, 16 runs (spin-polarised): from 12 s (12 atoms, 48 k-points, light settings) to 50 s (12 atoms, 54 k-points, light settings) on 4 vCPUs (Intel Xeon), summing to 6.4 min.", "r²SCAN+U single point, 7 runs (spin-polarised): from 6 s (24 atoms, 24 k-points, light settings) to 65 s (12 atoms, 300 k-points) on 16 vCPUs (Intel Xeon), summing to 2.3 min.", "r²SCAN+U relaxation (12 atoms, 72 k-points, spin-polarised, 8 steps): 32 s on 16 vCPUs (Intel Xeon).", "r²SCAN+U single point with band energies, 3 runs (24 atoms, 150 k-points, spin-polarised): from 24 s (bands at 25 k-points) to 96 s (bands at 95 k-points) on 16 vCPUs (Intel Xeon), summing to 2.6 min.", "r²SCAN+U+SOC single point with band energies (24 atoms, 24 k-points, bands at 17 k-points): 14 s on one H100 GPU.", "Together these used 1.9 vCPU-hours and 14 s of an H100."]}}